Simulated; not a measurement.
{"material": "amorphous SiO₂/largely crystalline HfO₂ with an oxide layer of 75% Mo and 25% Ta", "family": "dipole layers between amorphous silica and largely crystalline hafnia", "design": {"dopant": "Ta", "codopant": "Mo", "share": 75}, "added_cations_1e14_per_cm2": {"Mo": 5.44, "Ta": 1.81}, "method": "Learned potentials made this structure. NEP89 quenched the two films, and PET-MAD relaxed them, and then, with every mass set to 25 u, melted the middle of the stack at 5000 K, held it at 3200 K for 4.5 ps, cooled it to 1400 K in 9 ps and then to 100 K, and relaxed it. r²SCAN at 500 eV (PAW, Γ point, dipole correction) then relaxed it for up to 12 steps, towards 0.12 eV/Å. Atoms tagged 0 stayed where the potentials put them, and those tagged 2 moved as one body. The undoped stacks' and crystalline oxides' values were calculated beforehand in the DFT code, with the same PAW files. A threshold shift is the vacuum step of a blank, which is the same stack with a layer of HfO₂, less this stack's.", "check_against_measurements": "This method missed its check: for six elements, differences between mean shifts were 0.32 V off, where 0.25 was allowed and predicting no change gives 0.44. That supports a large change's direction, and not its size. The other quantities are unchecked. No measured shift was compared for Mo.", "limits": "There is no silicon channel, gate metal or fixed charge, and the layer was put at the interface by hand. The potentials have no explicit long-range electrostatics. PET-MAD's energies favour large dipoles more than r²SCAN's do, so it probably exaggerates differences between layers. The slab's free faces can set its gap. The melt's height is fixed by an assumed volume for each oxide, which the added thickness mostly repeats.", "note": "This is one small glass. Its step scatters from glass to glass by 0.6 to 1.2 V, depending on the layer, so only the mean of many is a prediction. A state's shares are as the DFT code divides it among the atoms, and another division would give other shares.", "zero_of_the_shifts": "The blank only adds HfO₂ to HfO₂, which should shift nothing, yet its vacuum step lies 0.26 ± 0.05 V from that of the stack with no layer, for an unknown cause. So the zero of these shifts is unsure by about that much, and those from the blank were mostly more negative than the measured ones.", "threshold_shift_of_all_cells_V": {"mean": -0.42, "standard_error": 0.08, "cells": 127, "mean_from_the_stack_with_no_layer": -0.156}, "r2SCAN": {"vacuum_step_hafnia_less_silica_eV": 0.627, "slab_gap_eV": 2.091, "highest_filled_state_shares": {"O": 0.95, "Si": 0.0, "Hf": 0.05, "Mo": 0.0, "Ta": 0.0}, "lowest_empty_state_shares": {"O": 0.38, "Si": 0.01, "Hf": 0.03, "Mo": 0.58, "Ta": 0.0}, "threshold_shift_V": -2.176, "largest_force_left_eV_per_angstrom": 0.095, "dopants": {"Mo": {"effective_coordination_number": 4.14, "oxygen_bond_angstrom": 1.798, "share_of_its_oxygens_on_Si": 0.12, "share_of_its_oxygens_on_Hf": 0.62}, "Ta": {"effective_coordination_number": 4.36, "oxygen_bond_angstrom": 1.9, "share_of_its_oxygens_on_Si": 0.44, "share_of_its_oxygens_on_Hf": 0.44}}, "Si_O_Si_bridges": 43, "oxygens_on_one_Si": 9, "O_O_bonds": 0}, "structure_from_the_learned_potentials": {"cell_angstrom": [10.5, 10.5, 31.0], "elements": "O O Si O O O O O O O Si O O O Si Si O O Si Si O O Si Si O O Si O Si Si O Si Si Si Si Si O Si Si O Si O Si O O O O O Si O O O O O O Si O O O O O O O Si O O Si O O O O O Hf O O Hf O O O O O Hf Hf Hf O Hf O O O O Hf O O O Hf O O Hf Hf O O O O O O O Hf O O O Hf Hf Hf O O O O O O O O Hf O O O Hf Hf Hf O Hf O Hf O O Hf O O O O Hf Hf Hf O O O O O O Mo O Mo Ta O Mo O O O Mo O O Ta O O O O O O O O O Mo O O Mo O", "tags": "0101110100101101000010010111110001110000000001010000111101111101111110002112122122111122222122111122112112122111211221212211211212222112112212211111111111111111111111111111111", "positions_angstrom": [[8.918, 8.432, 8.557], [7.436, 1.832, 10.902], [9.775, 1.052, 7.323], [0.405, 9.628, 10.014], [1.303, 7.576, 12.682], [8.002, 9.92, 10.311], [4.837, 8.443, 8.155], [1.752, 3.409, 12.038], [6.283, 1.078, 8.77], [0.777, 1.049, 6.736], [6.201, 4.083, 13.495], [5.702, 6.305, 5.726], [3.359, 9.739, 10.023], [5.079, 6.454, 10.126], [7.134, 6.383, 6.598], [8.325, 6.22, 14.541], [3.78, 4.45, 5.471], [2.109, 9.531, 5.611], [1.842, 8.138, 6.452], [5.511, 2.351, 8.125], [5.203, 6.867, 12.564], [2.535, 3.349, 7.425], [4.111, 5.93, 6.122], [8.734, 4.72, 10.64], [6.579, 3.515, 7.902], [9.404, 6.691, 13.412], [0.694, 0.751, 9.924], [2.789, 5.779, 11.867], [10.378, 7.035, 12.187], [9.352, 9.031, 9.996], [4.159, 5.885, 7.746], [8.142, 3.76, 7.624], [2.794, 3.078, 8.994], [3.97, 10.269, 11.434], [1.716, 4.78, 11.234], [1.771, 1.834, 12.324], [8.94, 2.442, 7.023], [2.239, 0.499, 6.309], [9.228, 8.556, 6.966], [8.087, 7.658, 6.196], [5.133, 6.892, 8.589], [8.111, 5.044, 6.599], [3.501, 2.99, 6.16], [4.367, 2.756, 9.194], [4.866, 2.257, 6.65], [0.566, 1.184, 11.466], [2.849, 6.98, 5.803], [7.545, 5.786, 10.948], [3.508, 9.333, 8.484], [3.264, 0.193, 7.59], [6.653, 6.576, 8.141], [2.259, 8.384, 8.021], [9.502, 7.897, 11.144], [3.19, 1.106, 11.951], [2.945, 10.19, 15.004], [6.807, 0.516, 10.232], [0.204, 7.961, 6.509], [2.15, 4.378, 9.728], [8.946, 3.616, 11.781], [5.625, 4.421, 11.989], [2.35, 8.79, 17.101], [1.71, 0.952, 17.38], [8.663, 4.085, 9.135], [8.105, 2.293, 12.274], [5.544, 0.021, 11.137], [0.085, 5.532, 11.201], [5.898, 5.921, 11.425], [1.918, 1.725, 9.414], [6.969, 2.667, 13.352], [9.102, 10.183, 6.714], [2.8, 1.732, 5.378], [9.939, 0.973, 8.943], [10.295, 8.062, 25.195], [7.217, 7.723, 20.636], [10.388, 6.525, 20.477], [6.794, 2.814, 25.198], [1.18, 2.605, 21.343], [1.548, 4.107, 25.57], [3.295, 1.339, 23.808], [0.055, 0.286, 15.534], [10.293, 9.314, 23.612], [3.295, 2.813, 25.196], [4.883, 3.464, 16.512], [8.435, 6.316, 19.921], [3.685, 9.088, 12.502], [10.234, 4.171, 21.373], [8.545, 1.668, 25.622], [3.295, 6.59, 23.81], [6.796, 6.589, 23.81], [8.543, 9.357, 25.57], [8.545, 5.477, 24.097], [5.634, 9.584, 16.964], [10.296, 6.591, 23.806], [1.544, 1.666, 25.62], [1.366, 2.617, 18.916], [8.49, 10.423, 21.844], [5.614, 1.707, 17.364], [10.278, 0.944, 21.377], [3.295, 8.063, 25.197], [5.044, 1.667, 25.621], [1.553, 0.05, 22.003], [1.107, 4.49, 19.672], [10.294, 1.34, 23.809], [6.424, 10.419, 19.53], [0.82, 3.465, 17.075], [5.045, 6.917, 25.622], [5.198, 6.527, 20.189], [6.794, 9.312, 23.613], [10.294, 4.064, 23.615], [5.112, 3.979, 14.633], [6.693, 9.528, 21.388], [6.924, 7.871, 17.072], [6.796, 8.062, 25.197], [9.099, 2.55, 21.509], [3.495, 5.38, 20.321], [5.041, 4.108, 25.57], [8.541, 4.109, 25.572], [5.003, 0.056, 21.996], [6.795, 1.34, 23.81], [4.881, 2.955, 21.78], [8.547, 6.916, 25.622], [5.045, 0.226, 24.097], [9.094, 4.279, 19.363], [2.744, 9.842, 19.611], [3.294, 4.063, 23.612], [3.109, 3.598, 21.34], [6.588, 3.9, 21.551], [1.544, 0.227, 24.094], [5.399, 5.544, 21.966], [5.044, 5.477, 24.098], [5.044, 9.357, 25.57], [8.543, 0.228, 24.097], [6.794, 4.062, 23.614], [2.19, 7.71, 21.355], [3.293, 9.525, 21.546], [1.543, 9.358, 25.568], [3.695, 4.904, 17.061], [8.473, 5.204, 21.891], [3.295, 9.312, 23.613], [10.295, 2.813, 25.198], [3.322, 6.816, 16.918], [1.544, 5.477, 24.098], [1.544, 6.917, 25.622], [9.327, 2.84, 15.374], [5.122, 7.112, 17.985], [4.814, 8.29, 20.977], [6.641, 4.147, 17.196], [1.382, 1.692, 13.872], [1.515, 9.756, 18.329], [6.686, 5.173, 19.807], [0.425, 4.806, 15.931], [3.316, 7.292, 12.994], [1.305, 6.207, 16.511], [6.701, 0.267, 17.796], [1.577, 5.152, 22.002], [7.468, 7.382, 15.236], [3.437, 7.087, 14.811], [9.121, 1.197, 14.948], [2.306, 6.937, 18.778], [8.218, 1.654, 17.903], [7.659, 3.309, 18.551], [1.107, 4.511, 14.417], [7.324, 5.201, 13.801], [8.03, 9.482, 17.576], [3.287, 2.254, 15.772], [7.632, 0.602, 15.564], [8.984, 1.182, 13.058], [3.162, 2.636, 19.524], [8.181, 6.79, 18.073], [6.739, 2.634, 19.958], [1.711, 6.35, 20.328], [0.35, 0.919, 19.473], [0.15, 8.859, 18.756], [2.071, 1.024, 15.482], [9.199, 5.462, 15.7]]}, "structure_after_r2SCAN": {"cell_angstrom": [10.5, 10.5, 31.0], "elements": "O O Si O O O O O O O Si O O O Si Si O O Si Si O O Si Si O O Si O Si Si O Si Si Si Si Si O Si Si O Si O Si O O O O O Si O O O O O O Si O O O O O O O Si O O Si O O O O O Hf O O Hf O O O O O Hf Hf Hf O Hf O O O O Hf O O O Hf O O Hf Hf O O O O O O O Hf O O O Hf Hf Hf O O O O O O O O Hf O O O Hf Hf Hf O Hf O Hf O O Hf O O O O Hf Hf Hf O O O O O O Mo O Mo Ta O Mo O O O Mo O O Ta O O O O O O O O O Mo O O Mo O", "tags": "0101110100101101000010010111110001110000000001010000111101111101111110002112122122111122222122111122112112122111211221212211211212222112112212211111111111111111111111111111111", "positions_angstrom": [[8.918, 8.432, 8.557], [7.396, 1.834, 10.898], [9.775, 1.052, 7.323], [0.406, 9.608, 9.966], [1.239, 7.548, 12.671], [7.997, 9.927, 10.299], [4.837, 8.443, 8.155], [1.694, 3.351, 12.0], [6.283, 1.078, 8.77], [0.777, 1.049, 6.736], [6.125, 4.054, 13.466], [5.702, 6.305, 5.726], [3.341, 9.75, 10.013], [5.074, 6.458, 10.121], [7.134, 6.383, 6.598], [8.226, 6.2, 14.535], [3.78, 4.45, 5.471], [2.109, 9.531, 5.611], [1.842, 8.138, 6.452], [5.511, 2.351, 8.125], [5.152, 6.825, 12.559], [2.535, 3.349, 7.425], [4.111, 5.93, 6.122], [8.745, 4.727, 10.653], [6.579, 3.515, 7.902], [9.302, 6.676, 13.387], [0.704, 0.736, 9.918], [2.726, 5.734, 11.874], [10.309, 7.02, 12.198], [9.346, 9.035, 9.996], [4.159, 5.885, 7.746], [8.142, 3.76, 7.624], [2.794, 3.078, 8.994], [3.952, 10.253, 11.441], [1.667, 4.738, 11.235], [1.752, 1.788, 12.36], [8.94, 2.442, 7.023], [2.239, 0.499, 6.309], [9.228, 8.556, 6.966], [8.087, 7.658, 6.196], [5.133, 6.892, 8.589], [8.111, 5.044, 6.599], [3.501, 2.99, 6.16], [4.367, 2.756, 9.194], [4.866, 2.257, 6.65], [0.582, 1.11, 11.467], [2.849, 6.98, 5.803], [7.526, 5.767, 10.95], [3.508, 9.333, 8.484], [3.264, 0.193, 7.59], [6.653, 6.576, 8.141], [2.259, 8.384, 8.021], [9.474, 7.896, 11.131], [3.187, 1.092, 11.963], [2.818, 10.059, 15.02], [6.789, 0.511, 10.24], [0.204, 7.961, 6.509], [2.122, 4.368, 9.72], [8.927, 3.597, 11.772], [5.585, 4.383, 11.938], [1.985, 8.669, 17.082], [1.615, 0.819, 17.378], [8.663, 4.085, 9.135], [8.077, 2.289, 12.269], [5.528, -0.011, 11.124], [0.005, 5.501, 11.177], [5.877, 5.896, 11.426], [1.915, 1.721, 9.4], [6.938, 2.658, 13.338], [9.102, 10.183, 6.714], [2.8, 1.732, 5.378], [9.939, 0.973, 8.943], [10.118, 7.916, 25.15], [7.049, 7.601, 20.612], [10.21, 6.34, 20.496], [6.617, 2.668, 25.153], [1.008, 2.473, 21.23], [1.37, 3.962, 25.525], [3.117, 1.193, 23.763], [-0.057, 0.25, 15.522], [10.116, 9.168, 23.567], [3.118, 2.667, 25.151], [4.776, 3.44, 16.467], [8.267, 6.214, 19.88], [3.652, 9.057, 12.477], [10.059, 4.05, 21.33], [8.368, 1.523, 25.577], [3.117, 6.444, 23.765], [6.619, 6.443, 23.765], [8.366, 9.212, 25.525], [8.368, 5.331, 24.052], [5.512, 9.58, 16.946], [10.118, 6.446, 23.761], [1.366, 1.521, 25.575], [1.216, 2.491, 18.878], [8.32, 10.296, 21.8], [5.545, 1.72, 17.401], [10.096, 0.792, 21.334], [3.118, 7.917, 25.152], [4.867, 1.521, 25.576], [1.386, -0.074, 21.943], [0.952, 4.373, 19.59], [10.117, 1.194, 23.764], [6.324, 10.327, 19.512], [0.784, 3.331, 16.977], [4.868, 6.771, 25.577], [5.035, 6.409, 20.161], [6.617, 9.167, 23.568], [10.117, 3.918, 23.57], [5.001, 3.918, 14.565], [6.513, 9.396, 21.372], [6.788, 7.849, 17.04], [6.619, 7.916, 25.152], [8.947, 2.419, 21.42], [3.337, 5.251, 20.29], [4.863, 3.962, 25.525], [8.364, 3.963, 25.527], [4.822, -0.078, 21.952], [6.618, 1.194, 23.765], [4.713, 2.837, 21.731], [8.37, 6.771, 25.577], [4.867, 0.081, 24.052], [8.933, 4.187, 19.276], [2.593, 9.681, 19.551], [3.117, 3.917, 23.567], [2.947, 3.469, 21.301], [6.42, 3.771, 21.504], [1.366, 0.081, 24.05], [5.238, 5.426, 21.913], [4.867, 5.331, 24.052], [4.867, 9.211, 25.525], [8.366, 0.082, 24.052], [6.617, 3.916, 23.569], [2.035, 7.559, 21.306], [3.116, 9.378, 21.518], [1.366, 9.212, 25.523], [3.592, 4.88, 16.995], [8.283, 5.057, 21.836], [3.118, 9.166, 23.568], [10.118, 2.667, 25.153], [3.163, 6.786, 16.926], [1.367, 5.332, 24.052], [1.366, 6.771, 25.577], [9.25, 2.842, 15.368], [4.964, 7.092, 17.933], [4.658, 8.172, 20.936], [6.529, 4.138, 17.099], [1.353, 1.639, 13.894], [1.252, 9.613, 18.404], [6.525, 5.062, 19.738], [0.292, 4.672, 15.859], [3.26, 7.265, 12.99], [1.194, 6.056, 16.423], [6.596, 0.236, 17.798], [1.424, 5.001, 21.95], [7.368, 7.373, 15.205], [3.344, 7.062, 14.789], [9.047, 1.192, 14.923], [2.151, 6.791, 18.74], [8.129, 1.604, 17.863], [7.479, 3.244, 18.491], [0.934, 4.439, 14.313], [7.222, 5.197, 13.77], [7.917, 9.452, 17.507], [3.281, 2.098, 15.769], [7.541, 0.596, 15.476], [8.965, 1.174, 13.021], [3.008, 2.531, 19.457], [8.009, 6.754, 18.044], [6.602, 2.532, 19.912], [1.54, 6.193, 20.29], [0.203, 0.736, 19.403], [-0.023, 8.654, 18.974], [2.006, 0.92, 15.535], [9.089, 5.425, 15.671]]}, "run_times": ["melt and quench of 2 cells with the learned potential PET-MAD, 64 runs (175 atoms): 2,414 to 6,155 s each on 4 vCPUs (AMD EPYC, Intel Xeon).", "r²SCAN relaxation, 128 runs (175 atoms): 132 to 1,248 s each on 16 vCPUs (AMD EPYC, Intel Xeon).", "HSE06 single point, 4 runs (175 atoms): 655 to 1,782 s each on 16 vCPUs (AMD EPYC, Intel Xeon)."]}